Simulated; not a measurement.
{"formula": "Ag2MnCr2S6", "space_group": "C2/m", "property": "magnetocrystalline anisotropy and orbital moments", "method": {"name": "r²SCAN with spin–orbit coupling, in the projected form, by second variation, without the spins' canting", "program": "dft", "known_error": "On insulators with first-row d³ or high-spin d⁵ ions in our tests, it missed the measured anisotropy by up to 0.35 meV per magnetic atom. On eight of those in the DFT code, second variation missed by up to 0.13 meV, which was half of that crystal's measured value, and gave the wrong sign for one with a tiny anisotropy. r²SCAN has no unique form for spins that can tilt. On 60 random magnets with small cells, in the DFT code but with older PAW data and coarser k-meshes, the spin–orbit part in its multicollinear form, which we trust less, differed from the projected form's by a median of 21%, and had the other sign for 6."}, "notes": ["These values belong to the calculated collinear order, which may well not be the real one, and another order would have others.", "The anisotropy is for 0 K, and includes the dipolar energy. We haven't tested the orbital moments against measurements.", "An element's sites are numbered as they come in the structure.", "The remaining notes are on the crystal's structure and ground state.", "A non-collinear magnetic order, of which none was calculated, may be lower.", "r²SCAN can choose the wrong magnetic order, or give one to a crystal that really has none."], "caution": "The crystal's structure or ground state is in some doubt; see the notes after the results.", "values": {"anisotropy_constant_MJ_per_m3": 0.032, "anisotropy_energy_meV_per_magnetic_atom": 0.015, "easy_axis": "b", "hard_axis": "[104]", "direction_is_clear_of_the_known_error": false, "orbital_moments_μB": {"spins along b": {"Cr": -0.019}, "spins along [1 0 −0.05]": {"Cr": -0.017}}}, "structure": {"cell": {"a": 6.039, "b": 10.418, "c": 7.238, "beta": 98.15}, "sites": [["Ag", "4g", 0, 0.1524, 0], ["Mn", "2c", 0, 0, 0.5], ["Cr", "4h", 0, 0.3385, 0.5], ["S", "4i", 0.356, 0, 0.6825], ["S", "8j", 0.1337, 0.165, 0.3228]], "relaxed_in": "r²SCAN", "starting_structure": "a calculated one from the Alexandria database"}, "ground_state": {"method": "r²SCAN", "program": "dft", "energy_above_hull_meV_per_atom": 35, "magnetic_order": "antiferromagnetic"}, "notes_on_the_results": {"notes": ["In the calculated order, spins are parallel out to 7.05 Å, and opposed in all of the Cr–Cr pairs at 7.24 Å and in all of the Mn–Mn pairs at 7.24 Å. The real crystal's pattern can be another.", "Spin–orbit coupling is added to the collinear state by second variation. In r²SCAN the spin moments within atomic spheres are Mn ±3.10, Cr ±2.71, S1 ±0.07, S2 ±0.07 μB. The magnetic atoms are taken to be those of Mn and Cr. Without spin–orbit coupling, and on a rough k-mesh, the gap is about 0.8 eV.", "The easiest direction comes out as b. Spins along [1 0 −0.05] cost 0.0152 meV per magnetic atom more, and along [104], the hardest, 0.1575. The barrier between the first two is K = 0.0324 MJ/m³, to within about 0.0003 from the k-points and their smearing. K is less than semilocal functionals usually miss by in an insulator, so which direction is easier isn't settled.", "In meV per magnetic atom, the energy along [1 0 −0.05] less that along b is made of +0.0146 from spin–orbit coupling in second variation and +0.0005 from the dipolar fields between the atoms (without a sample's shape). Half the change in each element's spin–orbit energy is Ag +0.0023, Mn +0.0008, Cr +0.0069, S +0.0046. That splits what two elements cause together equally between them, and would add up to the first part if second order were exact.", "Orbital moments are means over a site's atoms, projected on orthogonalised (Löwdin) atomic orbitals, in second variation, and positive where parallel to the atom's spin.", "The dipolar part is summed over the spin density of the run without spin–orbit coupling. It leaves out each atom's field on itself, taking an atom to be all the points that lie nearest to it. With touching spheres as the atoms, it would be +0.0007 meV per magnetic atom, in place of +0.0005.", "In its projected form, r²SCAN sees the spin density only along the direction that is being tested, so a tilt of the spins away from that direction has no exchange field. Symmetry lets the spins cant when they lie along some of these directions. The projected form leaves out the energy of that canting, which can exceed the whole anisotropy, and reverse its sign. Second variation in the multicollinear form, which includes canting but can also give an ion a false anisotropy, above all one of spin ½, would make the whole energy along [1 0 −0.05] less that along b +0.0102 meV per magnetic atom, in place of +0.0152.", "The finest k-mesh has 360 points, with a smearing of 0.05 eV. The directions are compared by their free energies at that smearing. The PAW data and the cutoff, of 528 eV, are the defaults of the DFT code.", "The remaining notes are on the crystal's structure and ground state.", "Without a U, the gap in r²SCAN of a compound with moments on an open d shell can be several times too narrow."]}, "run_times": {"this_property": ["r²SCAN single point (22 atoms, 45 k-points, spin-polarised): 54 s on 8 vCPUs (Intel Xeon).", "NumPy and SciPy, dipolar sum over the spin density: 22 s on 8 vCPUs (Intel Xeon).", "r²SCAN single point with force-theorem magnetic anisotropy, continued from the converged state, 2 runs (22 atoms, 45 k-points, 360-point k-mesh for the non-self-consistent bands, spin-polarised): 8.5 to 10 min each on 8 vCPUs (Intel Xeon).", "Together these used 2.7 vCPU-hours."]}}